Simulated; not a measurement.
{"formula": "ScCo3B2", "space_group": "P6/mmm", "property": "electron–phonon coupling and superconductivity", "method": {"name": "An attempt at harmonic phonons and their coupling to the electrons by linear response in r²SCAN, without spin–orbit coupling, and then at the isotropic Eliashberg equations, with an assumed μ* of 0.13, the conventional value (arXiv:cond-mat/9604124), which we take at the phonons' root mean square energy", "program": "dft", "known_error": "In our tests on 39 superconductors it gave 0.3 to 5.5 times the measured transition temperature, and typically 1.3 times, on 20 its λ was typically 1.5 times the value inferred from experiment, and a few metals that hardly superconduct, or don't, got transitions of up to 12 K."}, "notes": ["The remaining notes are on the crystal's structure and ground state.", "r²SCAN puts the magnetic metals Cr, Fe and Co too low in energy beside many of their compounds, so one that has been made can seem unstable, most of all where that element is among its competing phases.", "r²SCAN can give a metal moments that are too large, or that the real one lacks, and can choose the wrong order."], "caution": "Some of these results are doubtful; see the notes after them.", "values": {"electron_phonon_coupling_lambda": null, "superconducting_temperature_K": null}, "structure": {"cell": {"a": 4.917, "c": 2.892}, "sites": [["Sc", "1a", 0, 0, 0], ["Co", "3g", 0.5, 0, 0.5], ["B", "2c", "1/3", "2/3", 0]], "relaxed_in": "r²SCAN", "starting_structure": "a measured one from the Crystallography Open Database"}, "ground_state": {"method": "r²SCAN", "program": "dft", "energy_above_hull_meV_per_atom": 7, "magnetic_order": "antiferromagnetic"}, "notes_on_the_results": {"notes": ["No value is given. The ground state has moments, which a run in PBEsol didn't keep, and this calculation is of the crystal without them.", "The run's numbers follow all the same. They may be far off.", "The DFT code relaxed the crystal again in r²SCAN, where its volume is 0.7% smaller. Linear response gave its harmonic phonons and their coupling to the electrons, on a mesh that stands for a supercell 12 Å wide. The electrons' smearing of 0.4 eV, with which the phonons were calculated, can hide a weak charge-density wave. For the sums over the Fermi surface, the phonons and their coupling were interpolated onto a much denser mesh.", "Coupling: λ = 0.36, with 0.48 states per eV per atom at r²SCAN's Fermi level. The phonons that couple have a logarithmic mean of 25.0 meV and a root mean square of 34.9 meV, so λ⟨ω²⟩ = 440 meV². That product goes inversely as the mass of the atoms that move, so it weighs light atoms most, and compares the strength of scattering only between crystals of like masses. The highest phonon is 89.4 meV.", "Phonons under 23.1 meV give half of λ. By wavevector, the 32% of the zone that couples most strongly gives half. The three lowest of the 18 branches give 38%. By the atoms that move, Sc gives 0.06, Co gives 0.22 and B gives 0.08.", "Transition: the isotropic Eliashberg equations give 0.19 K with an assumed repulsion of μ* = 0.13 at the phonons' root mean square energy, 0.55 K with 0.10 and none down to 0.1 K with 0.16. McMillan's formula gives 0.22 K, and Allen and Dynes's 0.22 K.", "The anisotropic equations, which let the gap vary over the Fermi surface as it can in a clean crystal, and follow the density of states away from the Fermi level, give 0.58 K. At a quarter of that temperature, the middle 90% of the states at the Fermi level have gaps of 0.029 to 0.116 meV, a spread of 146% of their mean. With a transition under 1 K, that spread is unsure, and isn't among the values.", "The coupling makes the electrons 1 + λ = 1.36 times as heavy, and with that their heat capacity over the temperature is γ = 9.27 mJ/(mol K²) per formula unit. The bands alone give a plasma energy of E = 4.4 eV and a Fermi speed of v = 0.39 × 10⁶ m/s, in the mean over directions. Without defects, the London penetration depth is then ħc√(1 + λ)/E = 52 nm. Mitrović's fit gives a superconducting gap of Δ = 0.0287 meV for the isotropic transition, and so a coherence length of ħv/(πΔ(1 + λ)) = 2110 nm.", "With an eighth of the points on the mesh for the Fermi surface, λ comes out 1% higher, and the transition within 0.1 K. The full mesh's density of states is within 3% of the converged one. The phonons' own mesh wasn't refined. At q = (0.5, 0, 0) and q = (0.5, 0, 0.5) in the reciprocal axes of the cell that is given, where a distortion would double the primitive cell, the phonons are merely interpolated, so an instability there could be missed."]}, "run_times": {"this_property": ["r²SCAN single point, 2 runs (6 atoms): 6 s (200 k-points) and 9 s (1,700 k-points) on 4 vCPUs (AMD EPYC).", "r²SCAN relaxation (6 atoms, 832 k-points, 6 steps): 9 s on 4 vCPUs (AMD EPYC).", "r²SCAN DFPT electron–phonon coupling with its ground state, Boltzmann resistivity and Eliashberg equations (6 atoms, 972 k-points, 36-point q-mesh, 18,432-point fine k- and q-mesh): 5.1 min on 60 vCPUs (Intel Xeon).", "Together these used 5.1 vCPU-hours."]}}